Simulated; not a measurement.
{"formula": "Gd2MoO6", "space_group": "I-42m", "property": "lattice thermal conductivity", "of": {"temperature_K": 300}, "method": {"name": "harmonic phonons by finite displacements in r²SCAN", "program": "Our DFT code for the forces and phonopy 4.13 for the interpolation, with our own scripts for the force constants and sums", "known_error": "In our tests of r²SCAN, 11 of 136 crystals with a measured structure had an imaginary mode, and in 7 crystals whose lowest mode was at 20i to 73i cm⁻¹, VASP's lay within 9 cm⁻¹ of it."}, "notes": ["Wavevectors q are in the reciprocal axes of the conventional cell.", "The remaining notes are on the crystal's structure and ground state.", "In a wide-gap oxide of Ti, V, Nb, Ta, Mo or W, the gap in r²SCAN is typically 0 to 15% below the measured edge of absorption, by our tests.", "r²SCAN can choose the wrong magnetic order, or give one to a crystal that really has none."], "values": {"conductivity_W_per_m_K": null}, "structure": {"cell": {"a": 4.127, "c": 15.593}, "sites": [["Gd", "4e", 0, 0, 0.317], ["Mo", "2a", 0, 0, 0], ["O", "4d", 0, 0.5, 0.25], ["O", "8i", 0.2393, 0.2393, 0.0692]], "relaxed_in": "r²SCAN", "starting_structure": "a calculated one from the Alexandria database"}, "ground_state": {"method": "r²SCAN", "program": "our DFT code", "energy_above_hull_meV_per_atom": 77, "magnetic_order": "antiferromagnetic"}, "notes_on_the_results": {"notes": ["No conductivity was calculated, since the Boltzmann equation needs every phonon to be real.", "There are imaginary modes at 1 of the 4 wavevectors that were calculated. The lowest calculated mode is 85i cm⁻¹ at q = (1/2, 1/2, 0). It has 100% of its kinetic energy on O, and moves the atoms mostly perpendicular to c. O moves furthest. So the crystal would distort at 0 K, unless zero-point motion prevents it. Heat can make such a structure stable, which harmonic phonons can't show.", "The remaining notes are on the crystal's structure and ground state.", "The crystal lies 77 meV per atom above another structure of this formula, one from the Materials Project in space group C2/c."]}, "run_times": {"this_property": ["Our DFT code, r²SCAN single point, 11 runs (9 atoms, 72 k-points, spin-polarised): 20 to 28 s each on 4 vCPUs (AMD EPYC), summing to 4.7 min.", "Our DFT code, r²SCAN single point, 27 runs (18 atoms, 36 k-points, spin-polarised): 15 to 21 s each on 16 vCPUs (AMD EPYC), summing to 7.9 min.", "Our DFT code, PBEsol+U single point, 2 runs (9 atoms, spin-polarised): 11 s (64 k-points) and 31 s (400 k-points) on 4 vCPUs (AMD EPYC).", "Our DFT code, PBEsol+U relaxation (9 atoms, 64 k-points, spin-polarised, 6 steps): 20 s on 4 vCPUs (AMD EPYC).", "Our DFT code, PBEsol+U single point with band energies, 2 runs (9 atoms, 400 k-points, spin-polarised): 35 s (bands at 40 k-points) and 45 s (bands at 87 k-points) on 4 vCPUs (AMD EPYC).", "Our DFT code, PBEsol+U DFPT permittivity and Born charges with their ground state (9 atoms, 64 k-points, further k-points of its own for the field's response, spin-polarised): 24 s on 16 vCPUs (AMD EPYC).", "phonopy, phonon spectrum and thermal properties from given force constants (9 atoms): 4 s on 4 vCPUs (AMD EPYC).", "phonopy, phonon density of states from given force constants (9 atoms): 3 s on 4 vCPUs (AMD EPYC).", "Together these used 2.7 vCPU-hours."]}}